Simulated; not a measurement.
{"formula": "NiCu", "space_group": "R-3m", "property": "surface energy and work function", "of": {"face": "(1 0 -1 1)", "termination": "Cu, with Ni at 0.54 Å beneath it as cut"}, "method": {"name": "r²SCAN on a slab", "program": "dft", "known_error": "In our r²SCAN tests on four faces of Fe and Ni, work functions were 0.25 to 1.0 eV too low, and Fe's mean surface energy matched measurement; other magnets' are untested."}, "notes": ["The slab was started in the crystal's magnetic order, and no other was tried at the face.", "The surface stress is rough: in our test on one face of a metal, it went from 0.8 to 1.9 N/m with the mesh and the thickness.", "The moments are sizes, for each element's outermost atoms, however deep those lie. Each is within a sphere whose radius is about 0.4 of its atom's shortest bond, so a change in that bond at the face changes the value by that alone.", "The cut breaks 29.4 Cu–Cu (2.49 to 2.53 Å), 24.5 Ni–Ni (2.44 to 2.49 Å) and 9.8 Ni–Cu (2.51 Å) bonds per nm², for the two new faces together.", "The slab is bare and stoichiometric. A learned potential (PET-OMat) chose its cut and starting positions, from which r²SCAN relaxed it. A reconstruction may have been missed, and no other thickness was tried.", "The remaining notes are on the crystal's structure and ground state.", "r²SCAN can give a metal moments that are too large, or that the real one lacks, and can choose the wrong order."], "caution": "The crystal's structure or ground state is in some doubt; see the notes after the results.", "structure": {"cell": {"a": 2.488, "c": 24.491}, "sites": [["Ni", "6c", 0, 0, 0.1265], ["Cu", "6c", 0, 0, 0.376]], "relaxed_in": "r²SCAN", "starting_structure": "a calculated one from the Alexandria database", "slab": {"atoms": 40, "thickness_A": 10.7, "surface_cell": {"a": 2.49, "b": 16.39, "gamma": 90.0}}}, "values": {"surface_energy_J_per_m2": 2.01, "work_function_eV": 4.62, "tensile_surface_stress_averaged_over_directions_N_per_m": 1.5, "outer_atoms_move_out_from_slab_middle_A": {"Cu": -0.06}, "moment_within_spheres_of_topmost_atoms_μB": {"Ni": 0.77}, "their_moment_within_spheres_in_the_crystal_μB": {"Ni": 0.7}}, "ground_state": {"method": "r²SCAN", "program": "dft", "energy_above_hull_meV_per_atom": 30, "magnetic_order": "antiferromagnetic", "kind_of_order_is_decided_in_this_method": false}, "notes_on_the_results": {"notes": ["The remaining notes are on the crystal's structure and ground state.", "The magnetic order is undecided, since the lowest states are too close to rank with confidence."]}, "run_times": {"this_property": ["The learned potential PET-OMat, first guess at the structure, which DFT may not use (8 atoms): 11 s on 4 vCPUs (AMD EPYC).", "The learned potential PET-OMat, screening and relaxations of candidate slabs, 3 runs (at most 96 atoms): from 54 s (1 face) to 80 s (13 faces) on 16 vCPUs, summing to 3.2 min.", "r²SCAN relaxation in a fixed cell, 4 runs (spin-polarised, cell with vacuum, 4 steps): from 16 s (8 atoms, 225 k-points) to 3.1 min (40 atoms, 45 k-points) on 16 vCPUs (Intel Xeon), summing to 9.1 min.", "r²SCAN single point (8 atoms, 484 k-points, spin-polarised, cell with vacuum): 76 s on 4 vCPUs (Intel Xeon).", "r²SCAN single point, 6 runs (spin-polarised): from 56 s (8 atoms, 2,728 k-points) to 6.7 min (40 atoms, 88 k-points, cell with vacuum) on 16 vCPUs, summing to 24 min.", "Together these used 9.7 vCPU-hours.", "These runs were for 4 cuts of its faces together."]}}